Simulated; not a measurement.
{"formula": "YCuMgTe3", "space_group": "P2_1/m", "property": "effective masses", "method": {"name": "r²SCAN+rVV10 without spin–orbit coupling or phonons, as the bare bands' conductivity masses, averaged over each edge's carriers at 300 K", "program": "The DFT code and BoltzTraP2 26.3.1", "known_error": "In our tests against HSE06 with spin–orbit coupling, r²SCAN's mean masses were 8% off for the electrons of 12 semiconductors and 13% off for the holes of nine, which were mostly too light."}, "notes": ["A carrier's mass is the harmonic mean over directions.", "The distance to the next band is the least at one k-point, among the states within 0.1 eV of the edge.", "Spin–orbit coupling on its heavy atoms can change the masses markedly.", "Coordinates of k are in the reciprocal axes of the conventional cell.", "The remaining notes are on the crystal's structure and ground state.", "r²SCAN+rVV10 puts Cu's and Ag's filled d levels too high, so such a compound's gap is typically 0.6 to 1.1 eV too narrow, and can close."], "values": {"electron_mass_mₑ": 0.34, "electron_masses_by_direction_mₑ": {"at 2° from a": 0.23, "along b": 0.25, "at 2° from the normal to the ab plane": 2.2}, "electron_density_of_states_mass_mₑ": 0.52, "effective_density_of_conduction_states_at_300_K_per_cm3": 9.4e+18, "conduction_bottom_at": "zone-boundary point k = (0, 0, 0.5)", "distance_to_the_next_conduction_band_eV": 0.26, "hole_mass_mₑ": 0.38, "hole_masses_by_direction_mₑ": {"along b": 0.15, "along a": 1.6, "normal to the ab plane": 2.3}, "hole_density_of_states_mass_mₑ": 0.73, "effective_density_of_valence_states_at_300_K_per_cm3": 1.6e+19, "valence_top_at": "Γ", "distance_to_the_next_valence_band_eV": 0.37}, "structure": {"cell": {"a": 8.207, "b": 4.079, "c": 9.642, "beta": 100.1}, "sites": [["Y", "2e", 0.1862, 0.25, 0.2743], ["Cu", "2e", 0.063, 0.25, 0.5702], ["Mg", "2e", 0.6619, 0.25, 0.1592], ["Te", "2e", 0.0822, 0.25, 0.8454], ["Te", "2e", 0.5947, 0.25, 0.8518], ["Te", "2e", 0.7399, 0.25, 0.4745]], "relaxed_in": "r²SCAN+rVV10", "starting_structure": "a calculated one from the Alexandria database"}, "ground_state": {"method": "r²SCAN+rVV10", "program": "dft", "energy_above_hull_meV_per_atom": 28, "magnetic_order": "none"}, "run_times": {"this_property": ["r²SCAN+rVV10 single point with band energies, 6 runs (12 atoms, 84 k-points): from 11 s (bands at 48 k-points) to 23 s (bands at 320 k-points) on 16 vCPUs (AMD EPYC), summing to 1.7 min.", "BoltzTraP2, band interpolation and Boltzmann transport (12 atoms, 4 bands, 673 irreducible k-points): 21 s on 4 vCPUs (Intel Xeon).", "Together these used 28 vCPU-minutes."]}}